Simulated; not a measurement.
{"formula": "LaPu2O6", "space_group": "Cm", "property": "Bader charges", "method": {"name": "r²SCAN+U (U = 1 eV on Pu), with Bader's analysis of the density", "program": "our DFT code", "known_error": "In our tests on over 100 crystals, our DFT code's and VASP's mean charges of an element differed by 0.01 e in the median, and by about 0.3 e at most, in perchlorates, where our DFT code's match a calculation with all the electrons."}, "notes": ["Sites are numbered by element in the order of the structure's list, and are given only where an element's atoms differ by 0.05 e or more.", "A Bader charge is not an oxidation state: in a salt it's usually smaller, and in an alloy it also counts how the atoms share the space.", "Our own script averages the atoms' charges, and gives any maximum of the density on a bond between two like atoms of a non-metal or metalloid to those atoms.", "The values leave out spin–orbit coupling.", "The remaining notes are on the crystal's structure and ground state.", "With spin–orbit coupling a gap in r²SCAN+U is usually too narrow, so it needn't be nearer the real one than the gap without.", "r²SCAN+U can choose the wrong magnetic order, or give one to a crystal that really has none.", "With a U, an order of the f orbitals can distort a crystal far more than it really does."], "caution": "The crystal's structure or ground state is in some doubt; see the notes after the results.", "values": {"mean_charges_e": {"La": 2.17, "Pu": 2.57, "O": -1.22}, "charges_of_unlike_sites_e": {"Pu1": 2.52, "Pu2": 2.62, "O1": -1.22, "O2": -1.21, "O3": -1.26, "O4": -1.19, "O5": -1.18, "O6": -1.24}, "mean_basin_volumes_Å3": {"La": 17.1, "Pu": 15.1, "O": 12.6}}, "structure": {"cell": {"a": 12.471, "b": 3.907, "c": 5.505, "beta": 113.83}, "sites": [["La", "2a", 0, 0, 0], ["Pu", "2a", 0.3289, 0, 0.3194], ["Pu", "2a", 0.6654, 0, 0.6591], ["O", "2a", 0.1694, 0, 0.4219], ["O", "2a", 0.1765, 0, 0.8956], ["O", "2a", 0.4987, 0, 0.255], ["O", "2a", 0.5103, 0, 0.7256], ["O", "2a", 0.8197, 0, 0.5754], ["O", "2a", 0.8207, 0, 0.0888]], "relaxed_in": "r²SCAN+U (U = 1 eV on Pu)", "starting_structure": "a calculated one, made by putting other elements into a structure from the Materials Project or the Crystallography Open Database and relaxing it with the learned potential PET-OMat"}, "ground_state": {"method": "r²SCAN+U", "program": "our DFT code", "energy_above_hull_meV_per_atom": 35, "magnetic_order": "ferromagnetic"}, "notes_on_the_results": {"notes": ["The remaining notes are on the crystal's structure and ground state.", "The crystal's relaxation began in space group Immm with 9 atoms in the primitive cell, and didn't keep that symmetry.", "The ground state's moments on plutonium are the spins alone, without the orbital moments that spin–orbit coupling brings. The real moments on plutonium, and their order, may be quite different, or they may vanish."]}, "run_times": {"this_property": ["Our DFT code, r²SCAN+U single point with Bader charges (9 atoms, 320 k-points, spin-polarised): 1.8 min on 16 vCPUs (Intel Xeon)."]}}